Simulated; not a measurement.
{"formula": "Ta6C3N", "space_group": "R3", "property": "vacancy", "of": {"defect": "N vacancy", "charge": 0}, "method": {"name": "r²SCAN supercell, relaxed in a fixed cell", "program": "dft", "known_error": "In 25 pure metals the vacancy's energy was 0.3 eV from the measured one on average and up to 1.1 eV off; no alloy or metallic compound was checked, and of magnetic compounds only two oxides, whose O vacancies were 0.3 and 0.9 eV too high."}, "notes": ["It is in a supercell of 70 atoms that repeats every 9.7 Å.", "In the compound the chemical potential of N is at most its element's, and wherever it is lower, the vacancy costs less by as much.", "The values leave out spin–orbit coupling."], "structure": {"cell": {"a": 5.401, "c": 15.026}, "sites": [["Ta", "9b", 0, 0.3268, 0], ["Ta", "9b", 0.0081, 0.6688, 0.1668], ["C", "3a", 0, 0, 0.0898], ["C", "3a", 0, 0, 0.4104], ["C", "3a", 0, 0, 0.9098], ["N", "3a", 0, 0, 0.5913]], "relaxed_in": "r²SCAN", "starting_structure": "a calculated one from the Alexandria database"}, "values": {"formation_energy_with_its_atom_put_in_its_element_eV": 2.53, "the_same_with_no_atom_moved_eV": 2.66, "element_as": "N₂ molecules", "change_of_net_moment_muB": 0.0}, "ground_state": {"method": "r²SCAN", "program": "dft", "energy_above_hull_meV_per_atom": 74, "magnetic_order": "none"}, "notes_on_the_results": {"notes": ["Relaxing moves the nearest atoms: 6 Ta by under 0.01 Å.", "A learned potential (PET-OMat) gave DFT its first guess, and found no other low minimum by pushing the atoms around this vacancy."]}, "run_times": {"this_property": ["The learned potential PET-OMat, relaxations of a supercell with a vacancy (69 atoms, 1 defect position): 27 s on 16 vCPUs (Intel Xeon).", "r²SCAN relaxation in a fixed cell, 2 runs (3×3×3 k-mesh): 31 s (69 atoms, 5 steps) and 33 s (70 atoms, 4 steps) on 16 vCPUs (AMD EPYC).", "r²SCAN single point, 5 runs: from 10 s (10 atoms, 1,120 k-points) to 86 s (69 atoms, 160 k-points) on 16 vCPUs (AMD EPYC), summing to 3.5 min.", "r²SCAN single point (10 atoms, 189 k-points): 8 s on 4 vCPUs (AMD EPYC).", "Together these used 80 vCPU-minutes.", "Its runs, timed or not, include those on the perfect crystal, but not any shared ones behind its element's energy."]}}